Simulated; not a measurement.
{"formula": "ScAgSn", "space_group": "P-62m", "property": "electric field gradients and quadrupole couplings", "method": {"name": "r²SCAN", "program": "dft", "known_error": "In our tests on 74 crystals, 83 quadrupole couplings of various elements lay typically 10% from the measured ones, and within 25% four times in five, though small ones can be far off."}, "notes": ["The gradients are for atoms at rest. Vzz is the tensor's principal value of largest size. A coupling is the size of eQVzz/h, for the isotope's tabulated quadrupole moment Q (Stone, IAEA, INDC(NDS)-0833, 2021). A site's number counts its element's sites in the structure's order.", "Spin–orbit coupling is left out, which can move the gradients at and beside Sn. In our tests it moved some heavy elements' by next to nothing, and Bi's in Bi₂Se₃ by over half.", "The remaining notes are on the crystal's structure and ground state.", "A real form can lie above another if it is made at high pressure or temperature. DFT can also misrank two forms, as r²SCAN puts rutile above anatase, and hcp Co above bcc."], "caution": "Some of these results are doubtful; see the notes after them.", "values": {"sites": {"Sc": {"Vzz_1e21_V_per_m2": 1.48, "asymmetry": 0.77, "Vzz_axis": "at right angles to c (towards a neighbouring Sn)", "isotope": "45Sc", "quadrupole_coupling_size_MHz": 7.89, "highest_NQR_line_MHz": 1.58}, "Ag": {"Vzz_1e21_V_per_m2": -0.51, "asymmetry": 0.52}, "Sn1": {"Vzz_1e21_V_per_m2": 0.96, "asymmetry": 0.0}, "Sn2": {"Vzz_1e21_V_per_m2": -7.52, "asymmetry": 0.0}}}, "structure": {"cell": {"a": 7.154, "c": 4.326}, "sites": [["Sc", "3f", 0.4314, 0, 0], ["Ag", "3g", 0.7523, 0, 0.5], ["Sn", "1a", 0, 0, 0], ["Sn", "2d", "1/3", "2/3", 0.5]], "relaxed_in": "r²SCAN", "starting_structure": "a measured one from the Crystallography Open Database"}, "ground_state": {"method": "r²SCAN", "program": "dft", "energy_above_hull_meV_per_atom": 8, "magnetic_order": "none"}, "notes_on_the_results": {"notes": ["At Ag, Sn1 and Sn2, a coarser mesh of k-points may change the gradient by up to a quarter, or by 0.04 × 10²¹ V/m² where it is small.", "The remaining notes are on the crystal's structure and ground state.", "The crystal's relaxation began in space group Ima2 with 18 atoms in the primitive cell, and ended within 0.03 Å of the higher symmetry of space group P-62m.", "The crystal lies 8 meV per atom above another structure of this formula, one built by analogy with a form of LuAgSn, in space group P6_3mc."]}, "run_times": {"this_property": ["r²SCAN single point with electric field gradients (9 atoms, 2,736 k-points): 18 s on 16 vCPUs (AMD EPYC).", "r²SCAN single point with electric field gradients (9 atoms, 1,215 k-points): 31 s on 4 vCPUs (AMD EPYC).", "Together these used 6.9 vCPU-minutes."]}}